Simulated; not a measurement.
{"formula": "ScMgHf2", "space_group": "P4mm", "property": "Bader charges", "method": {"name": "r²SCAN, with Bader's analysis of the density", "program": "our DFT code", "known_error": "In our tests on over 100 crystals, our DFT code's and VASP's mean charges of an element differed by 0.01 e in the median, and by about 0.3 e at most, in perchlorates, where our DFT code's match a calculation with all the electrons."}, "notes": ["Sites are numbered by element in the order of the structure's list, and are given only where an element's atoms differ by 0.05 e or more.", "A Bader charge is not an oxidation state: in a salt it's usually smaller, and in an alloy it also counts how the atoms share the space.", "Our own script averages the atoms' charges, and gives any maximum of the density on a bond between two like atoms of a non-metal or metalloid to those atoms.", "Electrons between the atoms, as in an electride, count as an atom's unless the density has a maximum there.", "The values leave out spin–orbit coupling.", "The remaining notes are on the crystal's structure and ground state.", "r²SCAN can give a metal moments that are too large, or that the real one lacks, and can choose the wrong order."], "structure": {"cell": {"a": 3.172, "c": 9.103}, "sites": [["Sc", "1a", 0, 0, 0], ["Mg", "1b", 0.5, 0.5, 0.2581], ["Hf", "1a", 0, 0, 0.5121], ["Hf", "1b", 0.5, 0.5, 0.7452]], "relaxed_in": "r²SCAN", "starting_structure": "a calculated one from the Alexandria database"}, "values": {"mean_charges_e": {"Sc": 0.96, "Mg": 0.42, "Hf": -0.69}, "charges_of_unlike_sites_e": {"Hf1": -0.94, "Hf2": -0.45}, "mean_basin_volumes_Å3": {"Sc": 16.4, "Mg": 16.8, "Hf": 29.2}}, "ground_state": {"method": "r²SCAN", "program": "our DFT code", "energy_above_hull_meV_per_atom": 44, "magnetic_order": "antiferromagnetic"}, "run_times": {"this_property": ["Our DFT code, r²SCAN single point with Bader charges (8 atoms, 1,156 k-points, spin-polarised): 89 s on 16 vCPUs (AMD EPYC)."]}}